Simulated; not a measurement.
{"formula": "ZnInGaO4", "space_group": "R3m", "property": "point defect", "of": {"defect": "Rh on Zn's site"}, "method": {"name": "r²SCAN supercell at one k-point, searched from several starting structures in PBEsol, corrected for its size, and set against HSE06's band edges, with the energies of the states that are stable or nearly so from a larger supercell of 175 atoms", "program": "VASP 6.6.1, with our DFT code for the band edges and the permittivity, and pydefect 0.10.1 for the correction", "known_error": "Twenty-nine levels of Ti to Cu, nearly all in tetrahedral semiconductors, were 0.2 eV from measured ones on average, but both in gaps of over 3.5 eV were 0.8 too high; formation energies were 0.5 eV off for Schottky and Frenkel pairs, nearly all in halides, and a like calculation of neutral oxygen vacancies was 0.8 eV off; those tests had no larger supercell and no 4d or 5d guest."}, "notes": ["Charges from +3 to −1 were calculated, in a supercell of 63 atoms whose images lie 9.9 Å apart. There, at one mean-value k-point, away from Γ, VASP relaxed 21 defect structures with PBEsol, and then, with r²SCAN, the best at each charge that the defect held. A relaxation stops, often at its first step in the second functional, once it is predicted to gain under 4 meV more in the first or 8 meV in the second, and that gain is counted. One that runs out of steps may have up to 50 meV left. The size correction (after Kumagai and Oba) uses a static permittivity of 9.4 to 13.0 by axis.", "Where Rh has a partly filled d or f shell, its levels are less sure, since r²SCAN misplaces such a shell.", "The remaining notes are on the crystal's structure and ground state.", "The gap of an oxide of Zn, Cd, In or tetravalent Sn in r²SCAN is often half the real one."], "values": {"host_band_gap_eV": 3.01, "stable_charges": [3, 2, 1, 0], "further_charges_may_be_stable": true, "transition_levels": [{"charges": "+3/+2", "above_valence_band_eV": 0.84, "below_conduction_band_eV": 2.17}, {"charges": "+2/+1", "above_valence_band_eV": 1.41, "below_conduction_band_eV": 1.6}, {"charges": "+1/0", "above_valence_band_eV": 2.98, "below_conduction_band_eV": 0.03}], "formation_energy_with_fermi_level_at_valence_band_top_eV": {"+3": -2.86, "+2": -2.03, "+1": -0.62, "0": 2.36, "-1": 6.13}, "formation_energy_with_fermi_level_in_mid_gap_eV": 0.88, "growth_for_these_energies": {"favours_the_defect": "most", "chemical_potentials_from_elements_at_0_K_eV": {"Rh": 0.0, "Zn": -1.69}, "in_equilibrium_with": ["the phases into which the crystal would decompose, in its place", "elemental Rh", "solid ZnO from the Materials Project", "solid ZnRh₂O₄ from the Materials Project"]}, "unpaired_electrons": {"+3": 0, "+2": 1, "+1": 2, "0": 1}, "capture_of_a_carrier": {"charge_before": 2, "captures": "electron", "zero_phonon_line_eV": 1.6, "relaxation_energy_eV": 0.91, "mean_phonon_energy_meV": 67, "huang_rhys_factor": 13.5, "classical_barrier_to_nonradiative_capture_eV": 0.13, "emission_peak_if_radiative_eV": 0.69, "emission_width_at_300_K_eV": 0.63}}, "structure": {"cell": {"a": 3.311, "c": 25.764}, "sites": [["Zn", "3a", 0, 0, 0], ["In", "3a", 0, 0, 0.2157], ["Ga", "3a", 0, 0, 0.4316], ["O", "3a", 0, 0, 0.0977], ["O", "3a", 0, 0, 0.3553], ["O", "3a", 0, 0, 0.5074], ["O", "3a", 0, 0, 0.9235]], "relaxed_in": "r²SCAN", "starting_structure": "a calculated one from the Materials Project"}, "ground_state": {"method": "r²SCAN", "program": "our DFT code", "energy_above_hull_meV_per_atom": 22, "magnetic_order": "none"}, "notes_on_the_results": {"notes": ["Aligned by the mean electrostatic potential, HSE06's valence-band top lies 0.96 eV below r²SCAN's, and its conduction-band bottom 0.29 eV above r²SCAN's, whose gap is 1.76 eV with the supercell's settings. Unless it is said below, a deep level stays put while those edges move, so its depth changes by that edge's shift.", "With r²SCAN, VASP also relaxed the states that are stable or nearly so in a larger supercell, of 175 atoms whose images lie 12.8 Å apart, and corrected them likewise. That changed their energies by −0.14 eV at +3, −0.04 eV at +2, −0.02 eV at +1 and +0.02 eV at 0. The results include those changes, while the structures, the relaxation that follows a capture and any other state's energy are the first cell's. Counting from the valence-band top, the first cell alone gave (+3/+2) at 0.74 eV; (+2/+1) at 1.39 eV; (+1/0) at 2.94 eV.", "At a charge of +1, with two unpaired electrons and 72% of the atoms' spin on one Rh, it has 5 O at 2.03 to 2.08 Å, where Zn had 4 O at 1.99 Å. At a charge of 0, with one unpaired electron and 80% of the atoms' spin on one Rh, it has 5 O at 2.08 to 2.23 Å, where Zn had 4 O at 1.99 Å, and lies 0.3 Å off the site. At a charge of +2, with one unpaired electron and 65% of the atoms' spin on one Rh, it has 5 O at 1.92 to 2.07 Å, where Zn had 4 O at 1.99 Å. At a charge of +3, it has 5 O at 1.85 to 2.08 Å, where Zn had 4 O at 1.99 Å.", "These energies put the crystal 22 meV per atom above its competing phases of other formulas, which is within the functional's error, so it is taken as level with them, which narrows the chemical potentials' range or fixes them.", "At a charge of +2 the defect can capture an electron from the conduction-band bottom, which frees 1.60 eV. The atoms then move, by 2.1 amu^½ Å in mass-weighted distance, and give 0.91 eV to phonons, so the emission peaks at 0.69 eV. Of that relaxation, 0.30 eV is the correction for the cell's size, mostly for the ions' polarisation beyond it. The motion and its forces are only those within the cell. By the forces that set off that motion, the phonons' mean energy is 67 meV, and so the Huang–Rhys factor is 14. That makes the band 0.58 eV wide at half its height in the cold, and 0.63 eV at 300 K. The two states' parabolas cross 0.13 eV up, which is the classical barrier to capture without light. Any error in HSE06's gap passes into these energies. Stiff modes rule the phonons' mean energy, so the Huang–Rhys factor is a lower bound. This isn't the light of a transition within Rh's own d or f shells, which wasn't calculated. In our tests in GaN, this method's emission peaks were 0.15 to 0.9 eV too low.", "O₂ is taken as no richer than at 1000 K and 1 bar, and all else is at 0 K. With the Fermi level less than 1.01 eV above the valence-band top its energy is below zero, so it would form until it had pushed the Fermi level back.", "At a charge of −1, where it isn't stable, the last carriers may be the band's own, which only so small a cell holds near the defect. The size correction reaches 2.3 eV in the first supercell, so the energy at a charge of +3 is less sure. The level (+3/+2) lies inside r²SCAN's own valence band, and would leave the gap if it moved with that edge to HSE06's. The level (+1/0) lies inside r²SCAN's own conduction band, and would leave the gap if it moved with that edge to HSE06's. No charge more positive than +3 was calculated, though it may reach one, so a level may be missing, and the formation energy too high. Each charge's spin was chosen at a k-point that splits degenerate levels, and in PBEsol unless another came close there, so a higher one may be the true one. Only the nearest neighbours are listed, so longer bonds may be left out. HSE06 often makes so wide a gap too narrow, by a few tenths of an eV or, in the widest, by over 2 eV, so levels may lie further from one edge or both than is given, and one just inside the true gap may be missed. The edges' error also passes into the formation energies of charged states, and of those with a shallow or localised carrier.", "The functionals r²SCAN and HSE06 agree that this defect can turn positive (a donor level), and that it is stable at a charge of +3, +2, +1 and 0. A level counts here however deep it is, and needn't dope the crystal. Further charges may be stable in each. Of the levels that can be compared, (+3/+2) differs most: r²SCAN and HSE06 put it 28% and 18% of the way up their gaps, and differ by 10% of the gap. These results aren't independent: the hybrid starts from r²SCAN's structures and spins and tries no other charge, and r²SCAN takes HSE06's band edges. The defect wasn't calculated in DD-RSH-CAM.", "Across a series of dopants on Zn's site in this crystal, r²SCAN, HSE06 and DD-RSH-CAM mostly agree on the trend of the levels that all three give as values. Among 15 dopants, 74 pairs of those levels have the same charges and lie at least 5% of the gap apart in some functional, and all three put 62 of these pairs in the same order. That leaves out any level that one of them doesn't settle, on which they may agree less. On whether a dopant can turn positive, negative, both or neither anywhere in the gap, they agree for 13 of the 15 whose stable charges all three give."]}, "run_times": {"this_property": ["Our DFT code, r²SCAN single point (7 atoms, 121 k-points): 4 s on 4 vCPUs (AMD EPYC).", "Our DFT code, HSE06 single point with band energies (7 atoms, 121 k-points, bands at 3 k-points): 31 s on 16 vCPUs (AMD EPYC).", "Our DFT code, r²SCAN single point with band energies (7 atoms, 432 k-points, bands at 4 k-points): 5 s on 4 vCPUs (AMD EPYC).", "Our DFT code, r²SCAN DFPT Γ-point phonons, permittivity and Born charges with their ground state (7 atoms, 256 k-points, further k-points of its own for the field's response): 15 s on 16 vCPUs (AMD EPYC).", "pydefect, finite-size charge corrections, 27 runs: 2 to 3 s each on 4 vCPUs, summing to 60 s.", "Its runs, timed or not, include those on the perfect crystal, and any on an element, but not those behind its hull of competing phases."]}}